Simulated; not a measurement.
{"formula": "MnFe2Al3", "space_group": "Pmmm", "property": "relaxed structure and formation energy", "method": {"name": "r²SCAN", "program": "dft", "known_error": "On magnetic metals in our tests, it missed measured formation enthalpies by 0.08 eV per atom and volumes by 2% on average. Its competing phases and elements may have used any of our builds. Put on one zero, their energies agreed within 0.13 meV per atom in nine of ten, but about one magnetic run in fifty ended in another state."}, "notes": ["The hull is built from a list of measured and predicted phases of these elements, in the same method. Most of those were relaxed by a learned potential and then loosely by DFT, which in a few left the potential's cell as it was.", "In our tests the cohesive energies of 22 transition metals missed by 0.4 eV per atom on average, and a compound carries its elements' errors in proportion.", "The states at the Fermi level are averaged over about 0.1 eV.", "A label such as Al1 counts that element's sites, in the structure's order.", "The formation energy is relative to antiferromagnetic δ-Mn (lower in r²SCAN than its usual form), ferromagnetic bcc Fe and fcc Al.", "r²SCAN puts the magnetic metals Cr, Fe and Co too low in energy beside many of their compounds, so one that has been made can seem unstable, most of all where that element is among its competing phases. In our tests, the formation energies of CoSb, Co₂P, Zr₂Co, HfCo₂, FeGe, FeSi and Cr₃Si lay about 0.1 to 0.2 eV per atom above measured ones, but those of Pt's alloys with Cr or Fe (CrPt₃, FePt, FePt₃ and Fe₃Pt) lay about as far below.", "r²SCAN can give a metal moments that are too large, or that the real one lacks, and can choose the wrong order."], "structure": {"cell": {"a": 2.679, "b": 3.67, "c": 8.021}, "sites": [["Mn", "1a", 0, 0, 0], ["Fe", "2q", 0, 0, 0.3359], ["Al", "1h", 0.5, 0.5, 0.5], ["Al", "2t", 0.5, 0.5, 0.1697]], "relaxed_in": "r²SCAN", "before_relaxation": {"source": "a calculated one from the Alexandria database", "space_group": "P4/mmm", "cell": {"a": 2.882, "c": 8.809}, "sites": [["Mn", "1a", 0, 0, 0], ["Fe", "2g", 0, 0, 0.3367], ["Al", "1d", 0.5, 0.5, 0.5], ["Al", "2h", 0.5, 0.5, 0.1816]]}}, "values": {"formation_energy_eV_per_atom": -0.273, "energy_above_hull_meV_per_atom": 2, "cohesive_energy_eV_per_atom": 4.16, "band_gap_eV": 0.0, "states_at_fermi_level_per_eV_per_atom": 0.39, "unenhanced_sommerfeld_coefficient_mJ_per_K2_per_mol_of_atoms": 0.92, "density_g_per_cm3": 5.21, "volume_Å3_per_atom": 13.14, "magnetic_order": "antiferromagnetic", "kind_of_order_is_decided_in_this_method": true, "net_moment_μB_per_formula_unit": 0.0, "dimensions_of_bonding": 3, "is_polar": false, "nearest_neighbours_Å": {"Fe–Al": 2.63, "Mn–Al": 2.65}, "neighbours": {"Mn": "8 Al at 2.65 Å, 2 Mn at 2.68 Å and 2 Fe at 2.69 Å [cuboctahedron]", "Fe": "8 Al at 2.63 Å, 3 Fe (1 at 2.63 and 2 at 2.68 Å) and 1 Mn at 2.69 Å [cuboctahedron]", "Al1": "8 Fe at 2.63 Å and 4 Al (2 at 2.65 and 2 at 2.68 Å) [cuboctahedron]", "Al2": "4 Fe at 2.63 Å, 4 Mn at 2.65 Å and 4 Al (1 at 2.65, 2 at 2.68 and 1 at 2.72 Å) [cuboctahedron]"}, "lowest_mixture_of_other_formulas": [{"formula": "MnFeAl2", "space_group": "I4/mmm", "share_of_atoms": 0.667, "formation_energy_eV_per_atom": -0.291, "structure_is_from": "our own calculations"}, {"formula": "Fe3Al4", "space_group": "C2/m", "share_of_atoms": 0.233, "formation_energy_eV_per_atom": -0.251, "structure_is_by_analogy": true}, {"formula": "Fe2Al", "space_group": "P-3m1", "share_of_atoms": 0.1, "formation_energy_eV_per_atom": -0.227, "structure_is_from": "Alexandria"}], "energy_above_that_mixture_meV_per_atom": 2}, "notes_on_the_results": {"notes": ["A learned potential took the first steps in at least one of the crystal's relaxations, and DFT finished the one that gave this structure. No distortion of lower symmetry was looked for, except any that an order of spins or orbitals brings, so the crystal may be unstable against one.", "The crystal's relaxation began in space group P4/mmm with 6 atoms in the primitive cell, and didn't keep that symmetry.", "Another structure of this formula, one from Alexandria in space group P4/mmm, lies 41 meV per atom above the crystal."]}, "run_times": {"relaxation_and_ground_state": ["The learned potential PET-OMat, first guess at the structure, which DFT may not use (6 atoms): 10 s on 4 vCPUs (AMD EPYC).", "r²SCAN single point, 56 runs (spin-polarised): from 6 s (6 atoms, 600 k-points, light settings) to 61 s (12 atoms, 560 k-points) on 4 vCPUs, summing to 14 min.", "r²SCAN single point, 8 runs (12 atoms, spin-polarised): from 5 s (400 k-points, light settings) to 10 s (560 k-points) on 16 vCPUs (AMD EPYC), summing to 60 s.", "r²SCAN relaxation, 10 runs (spin-polarised): from 11 s (6 atoms, 432 k-points, 3 steps) to 2.6 min (12 atoms, 560 k-points, 4 steps) on 4 vCPUs, summing to 10 min.", "r²SCAN relaxation, 14 runs (spin-polarised): from 6 s (12 atoms, 294 k-points, 5 steps) to 31 s (12 atoms, 320 k-points, 16 steps) on 16 vCPUs (AMD EPYC), summing to 3.0 min.", "r²SCAN single point, 3 runs (12 atoms, spin-polarised, light settings): from 60 s to 2.1 min (both of those: 294 k-points) on 4 vCPUs (AMD EPYC), summing to 4.9 min.", "r²SCAN single point, 2 runs (12 atoms, 576 k-points, spin-polarised): 13 to 17 s each on 16 vCPUs.", "r²SCAN relaxation (6 atoms, 486 k-points, spin-polarised, 9 steps): 1.9 min on 4 vCPUs (AMD EPYC).", "r²SCAN single point with band energies (12 atoms, 560 k-points, bands at 256 k-points, spin-polarised): 1.7 min on 4 vCPUs (Intel Xeon).", "Together these used 3.4 vCPU-hours."]}}